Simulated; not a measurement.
{"formula": "SrZr4Se8", "space_group": "R-3m", "property": "electric field gradients and quadrupole couplings", "method": {"name": "r²SCAN+rVV10", "program": "dft", "known_error": "In our tests on 74 crystals, 83 quadrupole couplings of various elements lay typically 10% from the measured ones, and within 25% four times in five, though small ones can be far off."}, "notes": ["The gradients are for atoms at rest. Vzz is the tensor's principal value of largest size. A coupling is the size of eQVzz/h, for the isotope's tabulated quadrupole moment Q (Stone, IAEA, INDC(NDS)-0833, 2021). A site's number counts its element's sites in the structure's order."], "structure": {"cell": {"a": 7.556, "c": 21.859}, "sites": [["Sr", "3a", 0, 0, 0], ["Zr", "3b", 0, 0, 0.5], ["Zr", "9d", 0.5, 0, 0.5], ["Se", "6c", 0, 0, 0.2393], ["Se", "18h", 0.1636, 0.8364, 0.5737]], "relaxed_in": "r²SCAN+rVV10", "starting_structure": "a calculated one from the Alexandria database"}, "values": {"sites": {"Sr": {"Vzz_1e21_V_per_m2": -2.68, "asymmetry": 0.0, "Vzz_axis": "along c", "isotope": "87Sr", "quadrupole_coupling_size_MHz": 19.8, "highest_NQR_line_MHz": 3.3}, "Zr1": {"Vzz_1e21_V_per_m2": -3.54, "asymmetry": 0.0, "isotope": "91Zr", "quadrupole_coupling_size_MHz": 15.0, "highest_NQR_line_MHz": 4.51}, "Zr2": {"Vzz_1e21_V_per_m2": -3.25, "asymmetry": 0.19, "isotope": "91Zr", "quadrupole_coupling_size_MHz": 13.8, "highest_NQR_line_MHz": 4.12}, "Se1": {"Vzz_1e21_V_per_m2": -0.24, "asymmetry": 0.0}, "Se2": {"Vzz_1e21_V_per_m2": -0.93, "asymmetry": 0.04}}}, "ground_state": {"method": "r²SCAN+rVV10", "program": "dft", "energy_above_hull_meV_per_atom": 8, "magnetic_order": "none"}, "notes_on_the_results": {"notes": ["At Zr1, Zr2, Se1 and Se2, a coarser mesh of k-points may change the gradient by up to a quarter, or by 0.04 × 10²¹ V/m² where it is small."]}, "run_times": {"this_property": ["r²SCAN+rVV10 single point with electric field gradients, 2 runs (13 atoms): 13 s (320 k-points) and 22 s (675 k-points) on 16 vCPUs."]}}